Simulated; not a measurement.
{"formula": "SrLaTi2O6", "space_group": "Pc", "property": "a calculation that gave no result", "of": {"calculation": "magnetocrystalline anisotropy", "settings": {"functional": "r2SCAN", "self-consistent": false}}, "method": {"name": "magnetocrystalline anisotropy, for the crystal as relaxed in r²SCAN+U (U = 1.4 eV on Ti)", "program": "dft"}, "notes": ["The remaining notes are on the crystal's structure and ground state.", "r²SCAN+U can choose the wrong magnetic order, or give one to a crystal that really has none.", "A U can give moments to a compound with one d electron that really has none, as it does the metal SrVO₃, and VO₂, whose ions really pair.", "With a U, an order of the d orbitals can distort a crystal far more than it really does."], "structure": {"cell": {"a": 5.573, "b": 5.553, "c": 9.635, "beta": 124.87}, "sites": [["Sr", "2a", 0, 0.2283, 0], ["La", "2a", 0.4927, 0.2788, 0.4989], ["Ti", "2a", 0.2474, 0.248, 0.7501], ["Ti", "2a", 0.7456, 0.2495, 0.2488], ["O", "2a", 0.0036, 0.4763, 0.7789], ["O", "2a", 0.0721, 0.0292, 0.2838], ["O", "2a", 0.4387, 0.4817, 0.2201], ["O", "2a", 0.4959, 0.0314, 0.7149], ["O", "2a", 0.5446, 0.26, 0.9942], ["O", "2a", 0.9354, 0.2428, 0.5045]], "relaxed_in": "r²SCAN+U (U = 1.4 eV on Ti)", "starting_structure": "a guess, made by putting other elements into another crystal's structure, and relaxing or resizing it with learned potentials"}, "ground_state": {"method": "r²SCAN+U", "program": "dft", "energy_above_hull_meV_per_atom": 4, "magnetic_order": "ferromagnetic"}, "notes_on_the_results": {"notes": ["The anisotropy is not settled, since r²SCAN loses the gap that the crystal has in its ground state; and since the spins' response to spin–orbit coupling could not be solved in second variation. The finest k-mesh has 160 points, with a smearing of 0.1 eV.", "The remaining notes are on the crystal's structure and ground state.", "The crystal's relaxation began in space group Pmn2_1 with 20 atoms in the primitive cell, and didn't keep that symmetry."]}, "run_times": {"this_calculation": ["r²SCAN single point with force-theorem magnetic anisotropy, stopped by an error (20 atoms, 75 k-points, spin-polarised): 70 s on 16 vCPUs (AMD EPYC).", "r²SCAN single point, 4 runs (20 atoms, spin-polarised): from 36 s (75 k-points) to 78 s (160 k-points) on 16 vCPUs (AMD EPYC), summing to 3.7 min.", "pymatgen, Ewald sums of magnetic dipoles: 1 s on 4 vCPUs (AMD EPYC).", "Together these used 78 vCPU-minutes."]}}